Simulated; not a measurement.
{"formula": "KBiHgSe3", "space_group": "P2_1/m", "property": "electric field gradients and quadrupole couplings", "method": {"name": "r²SCAN+rVV10", "program": "dft", "known_error": "These runs use's own PAW data, which differ from the ground state's."}, "notes": ["Spin–orbit coupling is left out, which can move the gradients at and beside Bi and Hg. In our tests it moved some heavy elements' by next to nothing, and Bi's in Bi₂Se₃ by over half.", "We haven't compared a gradient at Hg with measurement, so the known error doesn't cover it.", "The remaining notes are on the crystal's structure and ground state.", "Without spin–orbit coupling, the gap in r²SCAN+rVV10 of a compound of Pb, Bi or Po can be far wider than the real one, as it is in PbTe and Bi₂Te₃.", "With spin–orbit coupling a gap in r²SCAN+rVV10 is usually too narrow, so it needn't be nearer the real one than the gap without."], "structure": {"cell": {"a": 8.828, "b": 4.286, "c": 9.883, "beta": 103.58}, "sites": [["K", "2e", 0.1973, 0.25, 0.2459], ["Bi", "2e", 0.6691, 0.25, 0.1275], ["Hg", "2e", 0.099, 0.25, 0.6138], ["Se", "2e", 0.1048, 0.25, 0.8828], ["Se", "2e", 0.5575, 0.25, 0.8448], ["Se", "2e", 0.7711, 0.25, 0.4771]], "relaxed_in": "r²SCAN+rVV10", "starting_structure": "a calculated one from the Alexandria database"}, "values": {"sites": {"K": {"Vzz_1e21_V_per_m2": -0.33, "asymmetry": 0.79, "isotope": "39K", "quadrupole_coupling_size_MHz": 0.48, "highest_NQR_line_MHz": 0.264}, "Bi": {"Vzz_1e21_V_per_m2": -16.4, "asymmetry": 0.03, "Vzz_axis": "towards a neighbouring Se", "isotope": "209Bi", "quadrupole_coupling_size_MHz": 168, "highest_NQR_line_MHz": 28.0}, "Hg": {"Vzz_1e21_V_per_m2": 16.0, "asymmetry": 0.46, "isotope": "201Hg", "quadrupole_coupling_size_MHz": 150, "highest_NQR_line_MHz": 77.4}, "Se1": {"Vzz_1e21_V_per_m2": 11.4, "asymmetry": 0.55}, "Se2": {"Vzz_1e21_V_per_m2": 12.9, "asymmetry": 0.13}, "Se3": {"Vzz_1e21_V_per_m2": -12.0, "asymmetry": 0.43}}}, "ground_state": {"method": "r²SCAN+rVV10", "program": "dft", "energy_above_hull_meV_per_atom": 43, "magnetic_order": "none"}, "notes_on_the_results": {"notes": ["The gradients are for atoms at rest. Vzz is the tensor's principal value of largest size. A coupling is the size of eQVzz/h, for the isotope's tabulated quadrupole moment Q (Stone, IAEA, INDC(NDS)-0833, 2021, and for Bi arXiv:2503.19488). A site's number counts its element's sites in the structure's order.", "By Löwdin's projections in the DFT code, Bi's p orbital along the axis of Vzz holds 0.79 electrons, and the two across it 0.76 each on average. These counts move charge from anions to cations, so they compare only between sites with like neighbours, and to about 0.03 electron. In our tests an imbalance of under 0.2 electron followed the gradient poorly."]}, "run_times": {"this_property": ["r²SCAN+rVV10 single point with electric field gradients (12 atoms, 100 k-points): 2.1 min on 4 vCPUs (Intel Xeon).", "r²SCAN+rVV10 single point (12 atoms, 100 k-points): 8 s on 16 vCPUs (AMD EPYC).", "Together these used 11 vCPU-minutes."]}}